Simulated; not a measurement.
{"formula": "CaLa2N2", "space_group": "Immm", "property": "Bader charges", "method": {"name": "r²SCAN, with Bader's analysis of the density", "program": "our DFT code", "known_error": "In our tests on over 100 crystals, our DFT code's and VASP's mean charges of an element differed by 0.01 e in the median, and by about 0.3 e at most, in perchlorates, where our DFT code's match a calculation with all the electrons."}, "notes": ["A Bader charge is not an oxidation state: in a salt it's usually smaller, and in an alloy it also counts how the atoms share the space.", "Our own script averages the atoms' charges, and gives any maximum of the density on a bond between two like atoms of a non-metal or metalloid to those atoms.", "Electrons between the atoms, as in an electride, count as an atom's unless the density has a maximum there."], "caution": "The crystal's structure or ground state is in some doubt; see the notes after the results.", "structure": {"cell": {"a": 3.662, "b": 5.413, "c": 11.102}, "sites": [["Ca", "2a", 0, 0, 0], ["La", "4i", 0, 0, 0.3158], ["N", "4j", 0.5, 0, 0.1737]], "relaxed_in": "r²SCAN", "starting_structure": "a calculated one from the Alexandria database"}, "values": {"mean_charges_e": {"Ca": 1.34, "La": 1.36, "N": -1.87}, "mean_basin_volumes_Å3": {"Ca": 15.9, "La": 26.0, "N": 18.6}, "electrons_outside_the_atoms_per_formula_unit": 0.33}, "ground_state": {"method": "r²SCAN", "program": "our DFT code", "energy_above_hull_meV_per_atom": 109, "magnetic_order": "ferromagnetic", "kind_of_order_is_decided_in_this_method": false}, "notes_on_the_results": {"notes": ["The density has maxima away from the nuclei, whose 0.33 electrons per formula unit belong to no atom.", "The basins leave out 5% of the cell, where the density is under 0.001 electrons per bohr³ or belongs to no atom.", "The remaining notes are on the crystal's structure and ground state.", "The magnetic order is undecided, since no order with opposed spins was tried. DFT often gives a metal weak moments that the real one lacks, so this one's may not be real."]}, "run_times": {"this_property": ["Our DFT code, r²SCAN single point with Bader charges (5 atoms, 960 k-points, spin-polarised): 1.7 min on 4 vCPUs (Intel Xeon)."]}}